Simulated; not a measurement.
{"formula": "Mg3Cu2Zn2P4", "space_group": "P-3m1", "property": "Seebeck coefficient against doping and temperature", "of": {"carriers": "electrons"}, "method": {"name": "Boltzmann equation at a constant relaxation time, on r²SCAN's bands with spin–orbit coupling", "program": "The DFT code and BoltzTraP2 26.3.1", "known_error": "In our tests on six undoped semimetals at 300 K, it had the wrong sign in four, and missed the measured coefficients by 9 to 177 μV/K. In later tests with the DFT code on ScAs and WSi₂, whose bands overlap by over 1 eV, it had the right signs, and missed their small coefficients by up to 7 μV/K. Our only test on a doped crystal whose bands overlap by over 0.1 eV in r²SCAN was Cu₃SbSe₄, which is really a semiconductor, and there it missed measured coefficients by up to 340 μV/K. Our checks add no k-points between the lines that a note describes, so a value can occasionally be off by several times what they show, above all where many bands cross near an edge, as in a supercell."}, "notes": ["Each mass is that of one parabolic band with as many electrons and the same conductivity or Seebeck coefficient. Those are of the electrons alone, and count the undoped crystal's own among them.", "The values without an axis are for grains of all orientations side by side.", "While one sign of carrier conducts, the coefficient depends on how the relaxation time changes with energy, and not on its length. The second set of values has scattering in proportion to the density of states, which in doped crystals missed measurements by more, nearly always falling short, and sometimes had the wrong sign. Among undoped semimetals it had the measured sign in CoSi, NbP, NbAs, TaAs and ScAs, but on r²SCAN's bands not in Fe₂VAl.", "Doping only moves the Fermi level in the static crystal's bands, which is crude at 10²¹ per cm³. Phonon drag and polarons are left out, and whether the crystal can be so doped or so heated isn't calculated."], "caution": "Some of these results are doubtful; see the notes after them.", "structure": {"cell": {"a": 3.911, "c": 13.509}, "sites": [["Mg", "1a", 0, 0, 0], ["Mg", "2c", 0, 0, 0.2588], ["Cu", "2d", "1/3", "2/3", 0.1335], ["Zn", "2d", "1/3", "2/3", 0.5643], ["P", "2d", "1/3", "2/3", 0.3769], ["P", "2d", "1/3", "2/3", 0.8705]], "relaxed_in": "r²SCAN", "starting_structure": "a calculated one from the Open Quantum Materials Database"}, "values": {"net_doping_per_cm3": [1e+18, 1e+19, 1e+20, 1e+21], "seebeck_coefficient_microvolt_per_K": {"300 K": [-8, -10, -27, -26], "600 K": [-13, -16, -41, -52], "900 K": [-15, -17, -43, -77]}, "seebeck_coefficient_with_scattering_by_density_of_states_microvolt_per_K": {"300 K": [27, 23, -18, -10], "600 K": [35, 32, 3, -17], "900 K": [32, 30, 13, -24]}, "seebeck_coefficient_by_axis_microvolt_per_K": {"a": {"300 K": [16, 15, -2, -25], "600 K": [23, 20, -4, -55], "900 K": [27, 25, 1, -82]}, "c": {"300 K": [-132, -128, -100, -26], "600 K": [-183, -180, -153, -49], "900 K": [-203, -200, -178, -70]}}, "conductivity_over_relaxation_time_1e18_per_ohm_m_s": {"300 K": [14, 14, 15, 64], "600 K": [18, 18, 19, 62], "900 K": [22, 22, 23, 61]}, "conductivity_over_relaxation_time_by_axis_1e18_per_ohm_m_s": {"a": {"300 K": [18, 18, 17, 55], "600 K": [22, 22, 21, 55], "900 K": [27, 27, 26, 56]}, "c": {"300 K": [6.8, 7.2, 12, 81], "600 K": [9.2, 9.6, 14, 77], "900 K": [12, 13, 17, 73]}}, "undoped_seebeck_coefficient_microvolt_per_K": {"300 K": -7, "600 K": -13, "900 K": -14}, "undoped_seebeck_coefficient_with_scattering_by_density_of_states_microvolt_per_K": {"300 K": 27, "600 K": 35, "900 K": 32}, "undoped_seebeck_coefficient_by_axis_microvolt_per_K": {"a": {"300 K": 16, "600 K": 23, "900 K": 27}, "c": {"300 K": -132, "600 K": -183, "900 K": -203}}, "undoped_conductivity_over_relaxation_time_1e18_per_ohm_m_s": {"300 K": 14, "600 K": 18, "900 K": 22}, "undoped_conductivity_over_relaxation_time_by_axis_1e18_per_ohm_m_s": {"a": {"300 K": 18, "600 K": 22, "900 K": 27}, "c": {"300 K": 6.8, "600 K": 9.1, "900 K": 12}}, "undoped_carriers_of_each_sign_per_cm3": {"300 K": 9.4e+19, "600 K": 1.2e+20, "900 K": 1.6e+20}, "fermi_level_above_the_conduction_band_bottom_eV": {"300 K": [0.06, 0.06, 0.09, 0.37], "600 K": [0.05, 0.05, 0.09, 0.36], "900 K": [0.04, 0.05, 0.08, 0.35]}, "conductivity_mass_in_electron_masses": {"300 K": [0.4, 0.4, 0.4, 0.44], "600 K": [0.41, 0.41, 0.41, 0.45], "900 K": [0.42, 0.42, 0.42, 0.47]}, "seebeck_mass_in_electron_masses": {"300 K": [0.97, 0.96, 0.94, 0.85], "600 K": [0.92, 0.92, 0.91, 0.89], "900 K": [0.91, 0.91, 0.91, 0.95]}, "highest_power_factor_over_relaxation_time_1e10_W_per_m_K2_s": {"300 K": 5.7, "600 K": 18, "900 K": 37}, "doping_at_that_power_factor_per_cm3": {"300 K": 4e+20, "600 K": 7e+20, "900 K": 1e+21}, "seebeck_coefficient_at_that_power_factor_microvolt_per_K": {"300 K": -43, "600 K": -64, "900 K": -77}, "overlap_of_these_bands_eV": 0.15}, "ground_state": {"method": "r²SCAN", "program": "dft", "energy_above_hull_meV_per_atom": 27, "magnetic_order": "none"}, "notes_on_the_results": {"notes": ["The undoped crystal's own electrons and holes change the coefficient by 10 μV/K or more up to 10²⁰ per cm³ at 300 K, up to 10²⁰ at 600 K and up to 10²⁰ at 900 K, and the second set's often at heavier doping and lower temperature too. Those values hang on the overlap, and on giving electrons and holes the same relaxation time. r²SCAN can close a real gap. HSE06 gives these bands a gap of 0.13 eV.", "The bands have an overlap of 0.15 eV, against an overlap of 0.14 eV without spin–orbit coupling. A narrow gap or an overlap can change much with the method, and these results with it.", "The sums count the calculated bands' states within 1.2 eV of the band edges, with BoltzTraP2's limit on the Fermi function's argument (fd._FD_XMAX) set to 60. For the second set, our script finds the mean squared velocity at each energy in bins of 0.005 meV, on up to eight randomly shifted k-meshes.", "BoltzTraP2 interpolated the bands from 1,953 k-points that symmetry leaves distinct, and misses further points near the edges by about 1 meV. The crystal's lattice planes lie up to 13.5 Å apart, so each k-point near a band edge was put on a line of 16 across the zone, at right angles to those planes. As a check, the sums were repeated with lines of half as many, and with a Fourier series that is smoother from one line to the next, and on a coarser mesh of the interpolated bands, each time with other random shifts. That changes the given tables of Seebeck coefficients and conductivities by 1% or less, with a coefficient's size taken as at least 86 μV/K and at most 500.", "If the real crystal has a gap, even HSE06 may leave it too narrow or closed, since the structure was relaxed without one, which can move the bonds that set it.", "The undoped values hang on the overlap, and the coefficient above all on the assumption that electrons and holes have the same relaxation time. At 300, 600 and 900 K the two sets disagree even in its sign, so the bands alone don't settle it.", "The highest power factor is sought among the dopings of 10¹⁷ to 10²¹ per cm³ that give the coefficient the carriers' own sign, and leave the Fermi level within 0.5 eV of the overlap. At 900 K it is still rising at one of those limits. At 300, 600 and 900 K its coefficient is under 100 μV/K in size, so the carriers' own conduction of heat would leave a poor thermoelectric.", "The remaining notes are on the crystal's structure and ground state.", "The ground state's bands, in r²SCAN, touch or overlap only slightly, and that functional can close a real gap."]}, "run_times": {"this_property": ["r²SCAN+SOC single point with band energies, 4 runs (11 atoms, 324 k-points): from 24 s (bands at 228 k-points) to 62 s (bands at 126 k-points) on 16 vCPUs, summing to 2.3 min.", "r²SCAN+SOC single point with band energies, 7 runs (11 atoms, 324 k-points): from 73 s to 2.2 min (both of those: bands at 219 k-points) on 16 vCPUs (Intel Xeon), summing to 11 min.", "BoltzTraP2, band interpolation and Boltzmann transport, 4 runs (11 atoms, 10 bands): from 51 s (993 irreducible k-points) to 96 s (1,953 irreducible k-points) on 4 vCPUs (AMD EPYC), summing to 5.0 min.", "Together these used 4.0 vCPU-hours."]}}